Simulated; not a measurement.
{"formula": "LiCrP2O7", "space_group": "C2", "property": "magnetic ground state among collinear orders", "method": {"name": "r²SCAN+U (U = 1 eV on Cr)", "program": "dft", "known_error": "On oxides and halides with a U in our tests, it told rightly whether a magnet has a net moment or is an antiferromagnet in 158 of 184, missed measured ordered moments by 0.3 μB on average, and gave an order to 10 of 11 that really have none. Its competing phases and elements may have used any of our builds. Put on one zero, their energies agreed within 0.13 meV per atom in nine of ten, but about one magnetic run in fifty ended in another state."}, "notes": ["The moments are spins alone, and a site's is that within a sphere whose radius is about 0.4 of its atom's shortest bond.", "In our tests on oxides, the gap in r²SCAN with a U missed measured ones by 0.5 eV on average, and was about as often too wide as too narrow."], "caution": "Some of these results are doubtful; see the notes after them.", "structure": {"cell": {"a": 6.48, "b": 8.047, "c": 4.469, "beta": 103.49}, "sites": [["Li", "2a", 0, 0, 0], ["Cr", "2a", 0, 0.3723, 0], ["P", "4c", 0.208, 0.7122, 0.4105], ["O", "2b", 0, 0.7835, 0.5], ["O", "4c", 0.1277, 0.1941, 0.2842], ["O", "4c", 0.1666, 0.5453, 0.2575], ["O", "4c", 0.2476, 0.3496, 0.8023]], "relaxed_in": "r²SCAN+U (U = 1 eV on Cr)", "starting_structure": "a calculated one from the Materials Project"}, "values": {"magnetic_order": "antiferromagnetic", "kind_of_order_is_decided_in_this_method": true, "net_moment_μB_per_formula_unit": 0.0, "site_moments_μB": {"Cr": [2.43, -2.43]}, "list_of_orders": [{"order": "the ground state's order (spins opposed in all of the Cr–Cr pairs at 4.47 Å and all at 5.17 Å)", "energy_meV_per_magnetic_atom": -1.0}, {"order": "spins opposed in all of the Cr–Cr pairs at 4.47 Å and half at 5.17 Å", "energy_meV_per_magnetic_atom": -0.7}, {"order": "spins opposed in all of the Cr–Cr pairs at 4.47 Å and none at 5.17 Å", "energy_meV_per_magnetic_atom": -0.5}, {"order": "parallel spins", "energy_meV_per_magnetic_atom": 0}]}, "ground_state": {"method": "r²SCAN+U", "program": "dft", "energy_above_hull_meV_per_atom": 0}, "notes_on_the_results": {"notes": ["By their coarse meshes of k-points, the list's energies can be several meV off.", "Spins are opposed in all of the Cr–Cr pairs at 4.47 Å and in all at 5.17 Å.", "This is the lowest state found from seven collinear starts. The list's distances and energies, per Cr, are from rougher runs with fewer k-points, on the structure relaxed from parallel spins. With the full k-points, and relaxed only where that promised a gain, this state lies 1.0 meV per Cr below parallel spins. Relaxing this order promised next to no gain, so its structure is the one to which the parallel start relaxed. The list leaves out further states, from +0.1 up."]}}